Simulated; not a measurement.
{"fragment": "SiH3N(CH3)2", "formula": "SiC2H9N", "covered_by": "CH3*, 6 in the cell, or 4.8 a nm²", "face": "tetragonal WSi₂(112)", "about": "Part of a network of reactions for the thermal atomic layer deposition of WSi2 on itself. The slab was cut from the crystal at rev-vdW-DF2's lattice (a = 3.226, c = 7.858 Å), and is 8.4 Å thick, with its lowest 57% of atoms held and Si outermost. In rev-vdW-DF2 it had the lowest surface energy of 19 endings of 9 low-index faces that aren't polar, each in its smallest cell, at chemical potentials midway between those of the film's equilibria with its two neighbouring solids. In rev-vdW-DF2's tests of this slab with Cl, CO and an adatom, a finer k-mesh than the energies' moved an energy of adsorption by up to 0.005 eV (0.3%), a wider cell (where the site was the same) by 0.04 eV (2.4%), and more held layers by 0.09 eV (5.5%), where the percentages are of those energies' mean size. Its outer atoms shift off their symmetric places, in patterns that lie within 0.02 eV a cell of one another. The film is taken to be this form of the crystal, though it may grow in another, or be amorphous.", "method": "Plane-wave PAW DFT in our DFT code. rev-vdW-DF2 made the structures and vibrations, from starts that learned potentials proposed, and r²SCAN+rVV10, optB88-vdW and RPBE are single points on those structures. optB88-vdW is close kin to rev-vdW-DF2, so their agreement shows little. RPBE has no dispersion, so it binds large fragments too weakly, to the slab and to each other. A star marks what is adsorbed. Energies are electronic, with no zero-point energy unless they say so. PET-MAD ran with D3 dispersion. The slab is W24Si60, with its lowest 48 atoms held, in a cell of 1.24 nm² by 27.5 Å, with a dipole correction. Its k-mesh is 2×2 shifted for structures and 3×3 for energies, which are extrapolated from a Gaussian smearing of 0.2 eV. Each energy had a search for lower electronic states. rev-vdW-DF2's also tested for a magnet, and the other methods have spin only where it found one. In a bond or a structure the slab's atoms are marked (s) and the layer's (l), and z is from the slab's highest atom under the layer alone. Atoms count as bonded within 1.22 times the sum of their covalent radii plus 0.1 Å, and hollows of different stacking aren't told apart. Wavenumbers are with the slab held still, so by the reduced mass the stretch of a bond to one of its atoms is too low, by up to about half where that atom is much the lighter. The layer is held still too, so the stretch of a heavy atom's bond to one of its light atoms can be several times too low. The layer's copies are spectators, and whatever the equation names is added to them. Every structure has that same count, which stay whole on the slab but are arranged anew, and its energy is taken against the layer alone, as its own search arranged it, which needn't be the lowest way. What is added can squeeze the spectators into the rest of a small cell, which can cost more than on a wide face at this coverage. Only a metal atom that is added, bare or in a complex, may bond to spectators, and not if one of its ligands is their like. Any other bond to one counts as another species, and so as another step. Whether such a layer would form, or last at a process's temperature, isn't tested here.", "the_layer_alone_in_rev-vdW-DF2": {"copies_by_their_bonds": {"C to 1 Si": 6}}, "known_errors": ["Against 9 binding energies of H, O and small molecules on Ru, Rh and Ir, derived from measurements, the mean absolute error was 0.33 eV (29% of the mean size) in rev-vdW-DF2, 0.49 (43%) in r²SCAN+rVV10, 0.33 (29%) in optB88-vdW and 0.29 (25%) in RPBE. In rev-vdW-DF2, all of them were too strong. RPBE's error is mostly that of NH₃ and two alkanes, which it binds too weakly or not at all. In rev-vdW-DF2, 7 differences between them of over 0.2 eV (0.61 on average) were 25% off, and 100% had the right sign. So rev-vdW-DF2 missed our pass mark (0.2 eV and 25%, with differences under 50% off and 85% right in sign). Trends between faces are barely tested. No measured case had a halogen, a precursor or a large ligand, or was on Mo or a compound.", "That check is of clean faces. Among spectators only two values were checked, water's binding among O on Ru and CO's barrier to burning among O on Rh (with 0.44 of a layer, against the measured 0.5), and the mean absolute error was 0.18 eV (20% of the mean size) in rev-vdW-DF2, 0.33 (37%) in r²SCAN+rVV10, 0.18 (21%) in optB88-vdW and 0.27 (30%) in RPBE. These are too few for a pass.", "A lower arrangement may exist. A fragment that is no step's reactant has seldom had such a start.", "Of 161 random states and tops on covered faces, a search twice as long from another seed found one lower by over 0.1 eV for 29 (18%), by 1.12 eV at most, and only a higher one for 25. It found one for 1 of the 2 that had none.", "In 14 random cases with no spin in the narrower cells, VASP's r²SCAN+rVV10 gave the saddles' heights over their two ends within 0.008 eV of this program's on average (1.0% of their mean size), and 0.04 eV at worst."], "search": "The learned potential PET-MAD relaxed 56 starts, and then 32 changes to the lowest. The starts brought the free molecule down onto the layer or into a hole in it, or took its poses from the clean face, so a lower form may lie behind a barrier. Another learned potential relaxed the lowest again. DFT relaxed 5 of the proposed structures.", "reaction": "SiH3N(CH3)2(g) → SiH3N(CH3)2*", "its_energy_eV": {"covered": {"rev-vdW-DF2": -0.31, "r²SCAN+rVV10": -0.34, "optB88-vdW": -0.43, "RPBE": 0.25, "range": "0.68 eV, 205% of their mean size (0.12 eV without RPBE)", "signs": "differ, but only by RPBE's"}, "clean": {"rev-vdW-DF2": -1.31, "r²SCAN+rVV10": -1.43, "optB88-vdW": -1.33, "RPBE": -0.24}}, "rise_from_the_clean_face_eV": {"rev-vdW-DF2": 1.01, "r²SCAN+rVV10": 1.09, "optB88-vdW": 0.9, "RPBE": 0.49, "range": "0.60 eV, 69% of their mean size (0.19 eV without RPBE)", "signs": "agree"}, "in_rev-vdW-DF2": {"bonded": "it lies clear of the slab", "bonded_on_the_clean_face": "N to 1 Si", "bonds_to_the_slab_Å": "none, and the nearest contact is 3.31 Å", "own_bonds_Å": {"C1–N5": 1.45, "N5–C6": 1.45, "N5–Si10": 1.72, "Si10–H11": 1.49, "Si10–H12": 1.51, "Si10–H13": 1.49}, "bader_charge_e": 0.0, "bader_charges_e": {"C1": 0.36, "N5": -1.46, "C6": 0.36, "Si10": 2.76}, "work_function_eV": {"the_layer_alone": 4.12, "with_it": 4.01}, "wavenumbers_cm-1": "36 40 46 67 83 91 150 217 228 247 279 355 653 690 708 884 944 948 996 1060 1087 1132 1177 1280 1400 1425 1426 1433 1456 1476 2058 2149 2159 2866 2873 2911 2919 2999 3001", "to_the_nearest_spectators_Å": ["Si10–H(l) 3.04", "Si10–H(l) 3.12", "Si10–H(l) 3.22"], "structure_Å": "C1 0.00 0.00 5.31; H2 0.62 -0.90 5.18; H3 -0.35 0.01 6.36; H4 -0.89 -0.10 4.66; N5 0.77 1.20 5.02; C6 0.03 2.43 5.24; H7 -0.85 2.52 4.58; H8 -0.33 2.48 6.29; H9 0.68 3.30 5.07; Si10 2.21 1.16 4.08; H11 2.94 -0.09 4.43; H12 2.00 1.15 2.58; H13 3.01 2.38 4.40; H(l) 4.50 0.22 2.32; H(l) 1.40 -1.26 2.27; H(l) -0.45 0.86 2.28"}, "notes": ["SiH3N(CH3)2* is bound differently on the clean face (N to 1 Si), so the two faces' values are of unlike states."], "run_times": ["a search for a fragment's layers with the learned potential PET-MAD (156 atoms): 7,983 s on 16 vCPUs (AMD EPYC).", "anneals by molecular dynamics, and relaxations with a learned potential, and not DFT (108 atoms): 103 s on one shared H100.", "relaxations with a learned potential, and not DFT, 2 runs (108 to 121 atoms): 1 to 2 s each on one shared H100.", "rev-vdW-DF2 relaxation of a slab in our DFT code, 6 runs (108 to 121 atoms): 119 to 323 s each on 16 vCPUs (AMD EPYC, Intel Xeon).", "rev-vdW-DF2 single point on a slab in our DFT code, with a search for lower electronic states, 4 runs (108 to 121 atoms): 53 to 349 s each on 16 vCPUs (AMD EPYC, Intel Xeon).", "a search for a fragment's poses with the learned potential PET-MAD (97 atoms): 691 s on 16 vCPUs (Intel Xeon).", "a search for a fragment's poses among spectators with the learned potential PET-MAD (121 atoms): 622 s on 16 vCPUs (Intel Xeon).", "r²SCAN+rVV10 single point on a slab in our DFT code, with a search for lower electronic states, 2 runs (108 to 121 atoms): 135 to 257 s each on 16 vCPUs (AMD EPYC, Intel Xeon).", "optB88-vdW single point on a slab in our DFT code, with a search for lower electronic states, 2 runs (108 to 121 atoms): 39 to 66 s each on 16 vCPUs (AMD EPYC, Intel Xeon).", "RPBE single point on a slab in our DFT code, with a search for lower electronic states, 2 runs (108 to 121 atoms): 31 to 44 s each on 16 vCPUs (AMD EPYC, Intel Xeon).", "rev-vdW-DF2 force constants of an adsorbate by finite differences in our DFT code, 3 runs (121 atoms): 377 to 598 s each on 16 vCPUs (AMD EPYC, Intel Xeon)."]}